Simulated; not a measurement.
{"formula": "MgCu2", "space_group": "P6_3/mmc", "property": "orbital make-up of the electronic states", "method": {"name": "r²SCAN, with Löwdin's projections of the states", "program": "our DFT code", "known_error": "In our tests on 61 crystals, our DFT code and VASP agreed within 0.05 eV on a centre and 1 point on a share nine times in ten, but another choice of orbitals often changes a share by 10 to 60% of itself, and typically moves a centre by 0.1 eV, or by 0.3 for an early metal's d and 0.7 for a metal's p."}, "notes": ["Our DFT code projects the states on free atoms' orbitals, made orthogonal by Löwdin's method, and our own script averages over energy, so counts and shares are approximate.", "A shell's centre is the mean energy of the middle 80% of its filled states, over all its element's atoms, and its marks are the means around their 10% and 90% points. Its count includes its share of the bonds, so a formally empty shell has one too.", "Energies are from the Fermi level, and states are counted down to −12 eV. A shell may have gaps between its marks, so its centre is a mean and needn't be a level. Weight in a distant band can pull a mark far out, and the centre too.", "Densities of states are of both spins, and are converged to about 5%, except beside narrow peaks and in dips. Those at the Fermi level are averaged over about 0.1 eV, so beside a steep edge they take in its tail."], "caution": "Some of these results are doubtful; see the notes after them.", "structure": {"cell": {"a": 4.925, "c": 8.016}, "sites": [["Mg", "4f", "1/3", "2/3", 0.0621], ["Cu", "2a", 0, 0, 0], ["Cu", "6h", 0.831, 0.662, 0.25]], "relaxed_in": "r²SCAN", "starting_structure": "a calculated one from the Alexandria database"}, "values": {"filled_shells": {"Cu 3d": {"electrons_per_atom": 9.8, "centre_eV": -3.14, "lower_mark_eV": -4.3, "upper_mark_eV": -2.0}}, "states_at_the_fermi_level_per_eV_per_atom": 0.34, "mean_states_per_eV_per_atom_in_ranges_from_the_fermi_level": {"−1.5 to 0 eV": 0.37, "−0.3 to 0 eV": 0.36, "0 to 0.3 eV": 0.38, "0 to 1.5 eV": 0.28}, "shares_at_the_fermi_level_percent": {"Cu 3d": 17, "the rest": 83}, "states_at_the_fermi_level_per_eV_per_atom_of_its_element": {"Cu 3d": 0.089}}, "ground_state": {"method": "r²SCAN", "program": "our DFT code", "energy_above_hull_meV_per_atom": 0, "magnetic_order": "none"}, "notes_on_the_results": {"notes": ["Within 1.5 eV of the Fermi level the density of states, per eV and atom and averaged over about 0.1 eV, is highest (0.42) at the lower end of that range. Within 1.5 eV of the Fermi level it is lowest (0.18) at +1.30 eV.", "The rest of the states lies in shells that aren't named, such as most elements' outer s, or in no orbital, as between the atoms. At the Fermi level it is so large that the named shells are a poor description. Most metals' empty p shells aren't projected on, so their neighbours' counts and shares take in part of that weight."]}, "run_times": {"this_property": ["Our DFT code, r²SCAN single point with density of states (12 atoms, 320 k-points, 2,048-point k-mesh for the density of states): 27 s on 16 vCPUs (Intel Xeon)."]}}